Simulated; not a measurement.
{"material": "amorphous SiO₂/largely crystalline HfO₂ with an oxide layer of 50% Lu and 50% Mg", "family": "dipole layers between amorphous silica and largely crystalline hafnia", "design": {"dopant": "Mg", "codopant": "Lu", "share": 50}, "added_cations_1e14_per_cm2": {"Lu": 3.63, "Mg": 3.63}, "method": "Learned potentials made this structure. NEP89 quenched the two films, and PET-MAD relaxed them, and then, with every mass set to 25 u, melted the middle of the stack at 5000 K, held it at 3200 K for 4.5 ps, cooled it to 1400 K in 9 ps and then to 100 K, and relaxed it. r²SCAN at 500 eV (PAW, Γ point, dipole correction) then relaxed it for up to 12 steps, towards 0.12 eV/Å. Atoms tagged 0 stayed where the potentials put them, and those tagged 2 moved as one body. The undoped stacks' and crystalline oxides' values were calculated beforehand in the DFT code, with the same PAW files. A threshold shift is the vacuum step of a blank, which is the same stack with a layer of HfO₂, less this stack's.", "check_against_measurements": "This method missed its check: for six elements, differences between mean shifts were 0.32 V off, where 0.25 was allowed and predicting no change gives 0.44. That supports a large change's direction, and not its size. The other quantities are unchecked. No measured shift was compared for Lu.", "limits": "There is no silicon channel, gate metal or fixed charge, and the layer was put at the interface by hand. The potentials have no explicit long-range electrostatics. PET-MAD's energies favour large dipoles more than r²SCAN's do, so it probably exaggerates differences between layers. The slab's free faces can set its gap. The melt's height is fixed by an assumed volume for each oxide, which the added thickness mostly repeats.", "note": "This is one small glass. Its step scatters from glass to glass by 0.6 to 1.2 V, depending on the layer, so only the mean of many is a prediction. A state's shares are as the DFT code divides it among the atoms, and another division would give other shares.", "zero_of_the_shifts": "The blank only adds HfO₂ to HfO₂, which should shift nothing, yet its vacuum step lies 0.26 ± 0.05 V from that of the stack with no layer, for an unknown cause. So the zero of these shifts is unsure by about that much, and those from the blank were mostly more negative than the measured ones.", "threshold_shift_of_all_cells_V": {"mean": -0.289, "standard_error": 0.077, "cells": 128, "mean_from_the_stack_with_no_layer": -0.025}, "r2SCAN": {"vacuum_step_hafnia_less_silica_eV": 0.181, "slab_gap_eV": 3.821, "highest_filled_state_shares": {"Si": 0.0, "O": 0.95, "Hf": 0.05, "Mg": 0.0, "Lu": 0.0}, "lowest_empty_state_shares": {"Si": 0.2, "O": 0.68, "Hf": 0.02, "Mg": 0.07, "Lu": 0.04}, "threshold_shift_V": -2.022, "largest_force_left_eV_per_angstrom": 0.067, "dopants": {"Lu": {"effective_coordination_number": 5.06, "oxygen_bond_angstrom": 2.208, "share_of_its_oxygens_on_Si": 0.47, "share_of_its_oxygens_on_Hf": 0.58}, "Mg": {"effective_coordination_number": 4.35, "oxygen_bond_angstrom": 2.034, "share_of_its_oxygens_on_Si": 0.62, "share_of_its_oxygens_on_Hf": 0.38}}, "Si_O_Si_bridges": 41, "oxygens_on_one_Si": 14, "O_O_bonds": 0}, "structure_from_the_learned_potentials": {"cell_angstrom": [10.5, 10.5, 29.0], "elements": "Si O O O O Si Si O O O Si O Si O O Si Si O Si Si O O O O O O O Si O O Si O O O O O O O Si O Si Si O O Si O Si O O O O Si O O O O Si O O O Si O O Si O O Si O O Si Si Si O O O O Hf O O Hf Hf O O O O O Hf O O O O O Hf O O O Hf O O O O O O Hf O O Hf Hf Hf O O O O O Hf O O Hf Hf Hf O O Hf O O Hf O O O O Hf Hf O O Hf O Hf O Hf Hf O Hf Hf O Mg O O O Mg Lu Mg Lu O O O Lu O Mg O O O Lu", "tags": "111110100100100011010101010011010011110010011010100100100001111001011011112111211211121112121122212211112122121221111112222221212122112222122222111111111111111111", "positions_angstrom": [[6.6, 4.615, 11.552], [8.313, 0.725, 10.666], [2.209, 9.341, 12.083], [10.092, 9.769, 11.85], [6.216, 6.04, 10.771], [1.683, 9.349, 6.074], [9.09, 7.049, 9.689], [3.358, 4.165, 8.669], [4.925, 0.256, 5.831], [8.509, 8.483, 10.178], [9.61, 0.079, 6.258], [5.833, 0.377, 8.298], [4.792, 2.309, 11.02], [0.012, 7.313, 8.95], [5.95, 8.423, 5.502], [5.747, 9.278, 8.568], [7.638, 2.101, 10.085], [10.428, 4.267, 12.498], [7.364, 8.308, 6.346], [9.268, 9.711, 15.919], [2.105, 6.207, 7.917], [6.345, 7.857, 14.395], [8.967, 1.576, 6.08], [7.116, 4.966, 13.024], [4.511, 8.769, 7.622], [5.476, 8.57, 10.024], [7.072, 8.589, 7.929], [4.584, 9.181, 6.028], [4.614, 1.345, 12.338], [1.495, 1.208, 12.11], [1.116, 0.447, 8.379], [7.224, 1.978, 13.08], [8.209, 4.13, 6.77], [3.106, 8.949, 5.35], [7.501, 9.299, 12.384], [1.081, 6.552, 12.468], [6.053, 1.834, 10.17], [3.335, 9.523, 15.063], [8.014, 2.541, 7.002], [8.266, 6.064, 8.67], [8.589, 9.722, 11.259], [0.682, 6.831, 7.545], [0.907, 7.991, 6.467], [9.687, 8.13, 15.94], [5.818, 1.442, 13.529], [1.533, 2.036, 8.364], [1.075, 10.322, 11.459], [8.243, 2.182, 8.574], [1.454, 5.168, 10.3], [2.145, 10.183, 7.386], [6.48, 2.259, 6.594], [9.184, 6.588, 16.254], [10.131, 0.107, 7.815], [10.202, 5.732, 6.889], [5.756, 10.387, 14.053], [7.892, 6.78, 6.177], [8.597, 5.654, 7.121], [3.987, 2.076, 7.404], [8.492, 9.428, 5.938], [9.459, 6.12, 10.955], [0.333, 5.467, 11.504], [3.643, 6.578, 10.029], [7.712, 3.609, 10.792], [5.31, 1.259, 7.035], [0.48, 10.253, 5.38], [3.492, 2.088, 10.097], [3.064, 2.584, 8.602], [1.204, 10.324, 9.844], [4.374, 7.467, 12.225], [2.675, 5.5, 9.237], [5.054, 7.165, 10.777], [6.962, 9.266, 13.918], [2.08, 7.074, 15.109], [5.107, 2.304, 14.679], [2.055, 9.304, 21.836], [7.249, 5.65, 19.96], [5.543, 0.981, 19.348], [5.135, 3.819, 11.526], [9.053, 9.304, 21.834], [3.672, 3.752, 14.952], [2.208, 6.91, 19.412], [3.805, 8.978, 23.648], [1.364, 8.28, 18.37], [9.592, 5.702, 14.919], [0.367, 0.121, 19.922], [2.05, 1.332, 21.634], [0.832, 1.797, 15.864], [0.426, 5.546, 19.945], [3.837, 5.32, 20.076], [5.554, 4.052, 21.834], [5.255, 0.075, 17.672], [9.055, 4.056, 21.838], [5.382, 6.454, 19.536], [3.726, 10.449, 20.024], [3.804, 1.285, 23.588], [0.303, 6.537, 23.599], [3.806, 10.417, 22.118], [8.941, 4.379, 18.528], [7.304, 6.536, 23.594], [2.055, 4.056, 21.833], [8.763, 8.135, 19.122], [7.272, 0.014, 19.99], [1.445, 4.116, 15.885], [7.175, 4.113, 17.634], [0.307, 3.726, 23.648], [4.028, 7.738, 19.077], [5.554, 7.832, 23.224], [0.303, 10.419, 22.119], [0.45, 4.264, 17.914], [7.303, 3.726, 23.65], [1.714, 3.044, 18.911], [0.303, 8.98, 23.647], [9.052, 1.332, 21.638], [2.425, 4.325, 13.474], [1.077, 5.547, 14.401], [10.239, 2.339, 14.326], [0.23, 10.322, 15.522], [9.04, 10.025, 19.26], [9.104, 6.252, 19.464], [9.053, 7.832, 23.225], [9.055, 6.583, 21.64], [3.805, 6.536, 23.596], [5.553, 2.58, 23.224], [5.552, 1.331, 21.638], [0.304, 1.286, 23.591], [3.613, 3.942, 18.492], [7.302, 8.977, 23.649], [7.362, 3.894, 15.679], [5.552, 6.579, 21.641], [6.507, 2.513, 18.464], [9.054, 2.581, 23.224], [2.053, 7.833, 23.228], [2.161, 0.59, 17.326], [3.969, 2.326, 19.539], [0.304, 5.171, 22.125], [5.555, 9.302, 21.832], [3.805, 5.17, 22.123], [7.305, 1.285, 23.595], [2.185, 1.071, 19.419], [7.304, 5.168, 22.122], [2.053, 6.583, 21.643], [2.054, 2.581, 23.22], [7.305, 10.419, 22.121], [3.804, 3.727, 23.648], [2.912, 0.296, 13.332], [2.276, 5.46, 18.027], [5.388, 5.111, 18.022], [8.132, 9.897, 14.824], [1.163, 2.798, 13.04], [8.501, 3.463, 13.95], [2.482, 7.537, 11.622], [4.094, 0.788, 16.2], [2.531, 1.817, 14.625], [10.171, 6.214, 17.473], [8.872, 10.327, 17.334], [1.641, 8.858, 16.404], [7.643, 6.351, 16.626], [6.652, 5.753, 14.895], [4.657, 5.52, 14.938], [10.204, 2.562, 17.213], [3.828, 2.986, 16.782], [4.16, 7.571, 14.388]]}, "structure_after_r2SCAN": {"cell_angstrom": [10.5, 10.5, 29.0], "elements": "Si O O O O Si Si O O O Si O Si O O Si Si O Si Si O O O O O O O Si O O Si O O O O O O O Si O Si Si O O Si O Si O O O O Si O O O O Si O O O Si O O Si O O Si O O Si Si Si O O O O Hf O O Hf Hf O O O O O Hf O O O O O Hf O O O Hf O O O O O O Hf O O Hf Hf Hf O O O O O Hf O O Hf Hf Hf O O Hf O O Hf O O O O Hf Hf O O Hf O Hf O Hf Hf O Hf Hf O Mg O O O Mg Lu Mg Lu O O O Lu O Mg O O O Lu", "tags": "111110100100100011010101010011010011110010011010100100100001111001011011112111211211121112121122212211112122121221111112222221212122112222122222111111111111111111", "positions_angstrom": [[6.706, 4.594, 11.552], [8.47, 0.717, 10.617], [2.334, 9.317, 12.049], [10.216, 9.729, 11.831], [6.281, 6.005, 10.754], [1.683, 9.349, 6.074], [9.106, 7.027, 9.707], [3.358, 4.165, 8.669], [4.925, 0.256, 5.831], [8.548, 8.472, 10.188], [9.61, 0.079, 6.258], [5.833, 0.377, 8.298], [4.892, 2.267, 11.011], [0.012, 7.313, 8.95], [5.95, 8.423, 5.502], [5.747, 9.278, 8.568], [7.727, 2.085, 10.106], [10.526, 4.132, 12.378], [7.364, 8.308, 6.346], [9.671, 9.733, 15.848], [2.105, 6.207, 7.917], [6.659, 7.903, 14.434], [8.967, 1.576, 6.08], [7.281, 4.941, 13.001], [4.511, 8.769, 7.622], [5.497, 8.541, 10.011], [7.072, 8.589, 7.929], [4.584, 9.181, 6.028], [4.811, 1.274, 12.323], [1.62, 1.181, 12.118], [1.116, 0.447, 8.379], [7.481, 1.955, 12.943], [8.209, 4.13, 6.77], [3.106, 8.949, 5.35], [7.637, 9.363, 12.391], [1.142, 6.486, 12.469], [6.154, 1.78, 10.176], [3.668, 9.533, 14.984], [8.014, 2.541, 7.002], [8.266, 6.064, 8.67], [8.714, 9.725, 11.243], [0.682, 6.831, 7.545], [0.907, 7.991, 6.467], [10.075, 8.157, 15.894], [6.076, 1.465, 13.454], [1.533, 2.036, 8.364], [1.194, 10.305, 11.456], [8.243, 2.182, 8.574], [1.458, 5.154, 10.267], [2.145, 10.183, 7.386], [6.48, 2.259, 6.594], [9.61, 6.606, 16.204], [10.131, 0.107, 7.815], [10.202, 5.732, 6.889], [6.074, 10.476, 14.15], [7.892, 6.78, 6.177], [8.597, 5.654, 7.121], [3.987, 2.076, 7.404], [8.492, 9.428, 5.938], [9.5, 6.102, 10.968], [0.373, 5.424, 11.501], [3.682, 6.538, 10.042], [7.796, 3.615, 10.747], [5.31, 1.259, 7.035], [0.48, 10.253, 5.38], [3.582, 2.082, 10.082], [3.064, 2.584, 8.602], [1.267, 10.328, 9.834], [4.493, 7.429, 12.228], [2.675, 5.5, 9.237], [5.113, 7.123, 10.759], [7.249, 9.324, 13.966], [2.426, 7.114, 15.028], [5.426, 2.419, 14.554], [2.675, 9.331, 21.737], [7.851, 5.66, 19.84], [6.13, 0.982, 19.246], [5.252, 3.768, 11.542], [9.673, 9.331, 21.735], [3.946, 3.784, 14.892], [2.815, 6.909, 19.324], [4.425, 9.005, 23.55], [1.888, 8.262, 18.334], [9.897, 5.745, 14.821], [0.976, 0.145, 19.839], [2.67, 1.359, 21.535], [1.222, 1.781, 15.842], [1.031, 5.58, 19.833], [4.442, 5.353, 19.982], [6.174, 4.08, 21.736], [5.814, 0.18, 17.512], [9.675, 4.083, 21.739], [5.986, 6.481, 19.431], [4.321, 10.464, 19.917], [4.424, 1.312, 23.49], [0.923, 6.564, 23.5], [4.426, 10.444, 22.019], [9.541, 4.418, 18.46], [7.924, 6.563, 23.495], [2.675, 4.083, 21.734], [9.396, 8.183, 19.029], [7.856, 0.013, 19.895], [1.845, 4.14, 15.845], [7.749, 4.136, 17.624], [0.927, 3.753, 23.549], [4.625, 7.73, 18.924], [6.174, 7.859, 23.126], [0.923, 10.446, 22.02], [1.034, 4.272, 17.902], [7.923, 3.753, 23.551], [2.32, 3.092, 18.926], [0.923, 9.007, 23.549], [9.672, 1.359, 21.539], [2.644, 4.371, 13.408], [1.387, 5.591, 14.427], [10.527, 2.403, 14.406], [0.624, 10.332, 15.396], [9.639, 10.074, 19.199], [9.703, 6.301, 19.38], [9.673, 7.859, 23.126], [9.675, 6.61, 21.541], [4.425, 6.563, 23.498], [6.173, 2.608, 23.125], [6.172, 1.358, 21.539], [0.924, 1.313, 23.492], [4.208, 3.951, 18.418], [7.922, 9.004, 23.55], [7.796, 3.912, 15.652], [6.172, 6.606, 21.542], [7.128, 2.538, 18.459], [9.674, 2.608, 23.125], [2.673, 7.86, 23.129], [2.626, 0.551, 17.239], [4.576, 2.33, 19.44], [0.924, 5.198, 22.026], [6.175, 9.33, 21.733], [4.425, 5.197, 22.024], [7.925, 1.312, 23.496], [2.768, 1.109, 19.349], [7.925, 5.195, 22.024], [2.673, 6.61, 21.544], [2.674, 2.608, 23.121], [7.925, 10.446, 22.022], [4.424, 3.754, 23.549], [3.079, 0.247, 13.322], [2.867, 5.468, 17.926], [5.949, 5.101, 17.934], [8.497, 9.916, 14.787], [1.402, 2.808, 13.03], [8.781, 3.446, 13.839], [2.575, 7.489, 11.714], [4.536, 0.802, 16.101], [2.844, 1.848, 14.529], [10.715, 6.21, 17.309], [9.371, 10.375, 17.274], [2.033, 8.91, 16.374], [8.094, 6.369, 16.667], [6.988, 5.72, 14.953], [4.979, 5.519, 14.924], [10.81, 2.498, 17.347], [4.192, 2.974, 16.693], [4.502, 7.559, 14.386]]}, "run_times": ["melt and quench of 2 cells with the learned potential PET-MAD, 64 runs (162 atoms): 2,270 to 4,951 s each on 4 vCPUs (AMD EPYC, Intel Xeon).", "r²SCAN relaxation, 128 runs (162 atoms): 87 to 965 s each on 16 vCPUs (AMD EPYC, Intel Xeon).", "HSE06 single point, 4 runs (162 atoms): 624 to 1,263 s each on 16 vCPUs (AMD EPYC, Intel Xeon)."]}